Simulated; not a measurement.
{"formula": "GdFe3(BO3)4", "space_group": "R32", "property": "dielectric response", "method": {"name": "r²SCAN+U (U = 2.5 eV on Fe) finite displacements for the vibrations and the Born charges, by forces and Berry phases, and HSE06 perturbation theory for the electronic permittivity, at 0 K, in its magnetic order", "program": "dft", "known_error": "In our tests of this method on magnetic insulators in which HSE06 gave a value, most of them with a U, the electronic permittivity was typically 5% from the measured one (12 crystals, whose mean errors reached 10%), and the static one typically 7% (15, many measured at room temperature, whose mean errors reached 21%)."}, "notes": ["Perturbation theory here doesn't take r²SCAN with spin, so the electronic permittivity is HSE06's, on the same structure.", "The indices and the reflectance, at normal incidence, hold well below the gap and above the vibrations, and the polarisability is by Clausius and Mossotti's relation. A single permittivity is a mean over directions, and the single index and the reflectance follow from the mean electronic permittivity. The principal indices are listed lowest first, and the birefringence is their spread.", "Tensors have x along a and y in the plane of a and b, and a Born tensor is that of the atom at its site's listed position, with a row for each direction of the field. An element's sites are numbered in the structure's order.", "The listed frequencies are harmonic, at Γ and transverse, with each degenerate set given once. Stability away from Γ wasn't calculated.", "The static permittivity is for a cell that keeps its shape, so it leaves out any part from a piezoelectric strain.", "The remaining notes are on the crystal's structure and ground state.", "In our tests on oxides, the gap in r²SCAN with a U missed measured ones by 0.5 eV on average, and was about as often too wide as too narrow.", "r²SCAN+U can choose the wrong magnetic order, or give one to a crystal that really has none."], "structure": {"cell": {"a": 9.578, "c": 7.6}, "sites": [["Gd", "3a", 0, 0, 0], ["Fe", "9d", 0.5488, 0, 0], ["B", "3b", 0, 0, 0.5], ["B", "9e", 0.4489, 0, 0.5], ["O", "9e", 0.5923, 0, 0.5], ["O", "9e", 0.8562, 0, 0.5], ["O", "18f", 0.0237, 0.2112, 0.1826]], "relaxed_in": "r²SCAN+U (U = 2.5 eV on Fe)", "starting_structure": "a measured one from the Crystallography Open Database"}, "values": {"static_permittivity": 16.0, "electronic_permittivity": 3.87, "ionic_permittivity": 12.1, "refractive_index": 1.97, "principal_refractive_indices": [1.913, 1.994, 1.994], "birefringence": 0.081, "reflectance_below_the_gap": 0.106, "electronic_polarisability_Å3_per_formula_unit": 23.5, "static_permittivity_tensor": [[13.5, 0, 0], [0, 13.5, 0], [0, 0, 21.0]], "electronic_permittivity_tensor": [[3.98, 0, 0], [0, 3.98, 0], [0, 0, 3.66]], "born_charges_e": [{"site": "Gd", "mean": 4.04, "tensor": [[4.0, 0, 0], [0, 4.0, 0], [0, 0, 4.11]]}, {"site": "Fe", "mean": 3.83, "tensor": [[3.72, 0, 0], [0, 3.72, 0.07], [0, 0, 4.05]]}, {"site": "B1", "mean": 2.65, "tensor": [[3.61, 0, 0], [0, 3.61, 0], [0, 0, 0.71]]}, {"site": "B2", "mean": 2.47, "tensor": [[3.2, 0, 0], [0, 3.27, 0.12], [0, 0.3, 0.94]]}, {"site": "O1", "mean": -2.13, "tensor": [[-3.1, 0, 0], [0, -1.66, -0.3], [0, -0.37, -1.63]]}, {"site": "O2", "mean": -2.15, "tensor": [[-3.25, 0, 0], [0, -1.58, -0.53], [0, -0.5, -1.63]]}, {"site": "O3", "mean": -2.12, "tensor": [[-2.9, -0.19, -0.42], [-0.13, -1.8, -0.59], [-0.35, -0.53, -1.67]]}], "infrared_active_frequencies_cm-1": [43, 85, 158, 159, 190, 192, 198, 229, 250, 262, 270, 279, 309, 343, 364, 384, 388, 393, 437, 577, 623, 626, 664, 681, 729, 736, 968, 1216, 1238, 1275, 1295], "permittivity_that_each_adds": [3.36, 1.69, 0.01, 0.39, 0.09, 0.18, 0.19, 0.12, 0.44, 0.56, 0.74, 0.64, 0.69, 0.22, 0.27, 0.49, 0.82, 0.14, 0.0, 0.01, 0.0, 0.0, 0.04, 0.22, 0.01, 0.03, 0.0, 0.47, 0.08, 0.01, 0.2], "other_optical_frequencies_cm-1": [177, 303, 469, 631, 955, 987, 1250], "highest_polar_longitudinal_frequency_cm-1": 1426}, "measured": ["Measured: highest zone-centre phonon 1302 cm⁻¹ (powder, IR absorption in KBr).", "Measured: highest zone-centre phonon 1280 cm⁻¹ (295 K, polarized Raman scattering)."], "ground_state": {"method": "r²SCAN+U", "program": "dft", "energy_above_hull_meV_per_atom": 10, "magnetic_order": "antiferromagnetic"}, "notes_on_the_results": {"notes": ["Of the 12.1 that the ions add to the mean permittivity, 3.36 comes from the vibration at 43 cm⁻¹ (kinetic energy 43% O, 41% Gd and 13% Fe) and 1.69 from that at 85 cm⁻¹ (56% Gd, 24% O and 17% Fe). The polar vibrations' mean frequency, weighted by what each adds and taken over inverse squares, is 75 cm⁻¹.", "The lowest optical vibration's kinetic energy is 43% O, 41% Gd and 13% Fe, and the highest one's 73% B and 27% O.", "For comparison, the crystal was relaxed again and calculated wholly in PBEsol, with a U of 3.5 eV on Fe. Its volume there is 0.4% smaller. Its gap on the k-mesh is then 2.08 eV. That gives a mean electronic permittivity of 4.85 and a static one of 19.3, with the lowest vibration at 38 cm⁻¹. That relaxation, and any run in PBEsol with phonons or Berry phases, count in this record's times, but not in its values."]}, "run_times": {"this_property": ["r²SCAN+U finite-difference Γ-point phonons with their ground state (40 atoms, 50 k-points, spin-polarised): 12 min on 16 vCPUs (AMD EPYC).", "r²SCAN+U single point with Berry-phase polarisation, 25 runs (40 atoms, 4×4×4 k-mesh, spin-polarised): 19 to 77 s each on 16 vCPUs, summing to 25 min.", "HSE06 single point (40 atoms, 3×3×3 k-mesh, spin-polarised): 62 s on 16 vCPUs (AMD EPYC).", "HSE06 DFPT permittivity and Born charges with their ground state (40 atoms, 3×3×3 k-mesh, further k-points of its own for the field's response, spin-polarised): 7.4 min on 32 vCPUs (AMD EPYC).", "PBEsol+U single point (40 atoms, 3×3×3 k-mesh, spin-polarised): 27 s on 4 vCPUs (AMD EPYC).", "PBEsol+U single point (40 atoms, 108 k-points, spin-polarised): 22 s on 16 vCPUs (AMD EPYC).", "PBEsol+U relaxation (40 atoms, 3×3×3 k-mesh, spin-polarised, 6 steps): 19 s on 16 vCPUs (AMD EPYC).", "PBEsol+U single point with band energies, 2 runs (40 atoms, 108 k-points, spin-polarised): 38 s (bands at 27 k-points) and 43 s (bands at 43 k-points) on 16 vCPUs (AMD EPYC).", "PBEsol+U DFPT Γ-point phonons, permittivity and Born charges with their ground state (40 atoms, 50 k-points, further k-points of its own for the field's response, spin-polarised): 4.1 min on 16 vCPUs (AMD EPYC).", "Together these used 16 vCPU-hours."]}}